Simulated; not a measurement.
{"series": "Loss of a proton from Ce(III) with 1 × L, at a net charge of 0", "what_changes": "the ligand L", "about": "These values are gathered from the members' own records, and the series may have further members that aren't given here. A pair of members is compared in the methods that have both. The methods disagree on it if two put it in opposite orders, each by more than any stated margin, and it's otherwise too close to tell if one is within that margin. Signs are counted likewise. A percentage is null where the mean size is within the margin. Agreement between methods doesn't show that they're right.", "quantities": [{"quantity": "pKa, with 12 outer waters", "methods_and_checks": ["Single points in def2-TZVPD and SMD water, with any CCSD(T) in a local approximation (DLPNO) and near its basis limit, on B3LYP-D4's structures and vibrations of the lowest forms that a learned potential proposed, at 25 °C. Any CCSD(T) has ωB97M-V's outer waters. All methods share their arrangements, which scatter by about 6 kJ/mol a solute, so small differences between members may be chance. Against 183 pKa values of complexes and oxoacids that were measured, or follow from measured constants, ωB97M-V's values with 12 outer waters were 1.6 powers of ten off on average (26% of their mean size), with a mean error of −0.3. The other methods' average misses were: PBE0-D3(BJ) 2.2, r²SCAN-D4 2.6, CCSD(T) 2.1 (on 81). Between like-charged cases that differ only in the ion or the ligand, the 1548 changes were off by 55% of their measured mean size, and 90% of the 1221 of a power of ten or more had the right sign. Within one oxidation state, the 563 changes were off by 80% of their measured mean size, and 85% of the 362 of a power of ten or more had the right sign. The check of ωB97M-V, whose marks were 2 powers of ten, 50% and 85%, was missed. "], "members": [{"member": "1-hydroxyethane-1,1-diphosphonate", "note": "[Ce(C₂H₅O₇P₂)(H₂O)₆] ⇌ [Ce(C₂H₄O₇P₂)(H₂O)₄]⁻ + 2 H₂O + H⁺.", "ωB97M-V": 5.7, "PBE0-D3(BJ)": 3.9, "r²SCAN-D4": 4.1}, {"member": "citrate", "note": "[Ce(C₆H₅O₇)(H₂O)₆] ⇌ [Ce(C₆H₅O₇)(OH)(H₂O)₄]⁻ + H₂O + H⁺.", "ωB97M-V": 8.5, "PBE0-D3(BJ)": 6.7, "r²SCAN-D4": 6.9}, {"member": "ethylenediaminetetraacetate", "note": "[Ce(C₁₀H₁₃N₂O₈)(H₂O)₂] ⇌ [Ce(C₁₀H₁₂N₂O₈)(H₂O)₂]⁻ + H⁺.", "ωB97M-V": 2.6, "PBE0-D3(BJ)": 3.9, "r²SCAN-D4": 3.3}], "agreement": {"margin": 0.5, "all methods": {"on_each_member's_sign": {"agree": 3, "disagree": 0}, "on_each_pair's_order": {"agree": 2, "disagree": 0, "too_close_to_tell": 1}}, "PBE0-D3(BJ) against ωB97M-V": {"on_each_member's_sign": {"agree": 3, "disagree": 0}, "on_each_pair's_order": {"agree": 2, "disagree": 0, "too_close_to_tell": 1}, "mean_difference": -0.767, "mean_absolute_difference_as_percent_of_the_mean_size": 29.2, "mean_absolute_difference_in_changes_between_members_as_percent_of_their_mean_size": 52.5}, "r²SCAN-D4 against ωB97M-V": {"on_each_member's_sign": {"agree": 3, "disagree": 0}, "on_each_pair's_order": {"agree": 3, "disagree": 0}, "mean_difference": -0.833, "mean_absolute_difference_as_percent_of_the_mean_size": 23.2, "mean_absolute_difference_in_changes_between_members_as_percent_of_their_mean_size": 39.0}}}, {"quantity": "pKa, with no outer waters", "methods_and_checks": ["Single points in def2-TZVPD and SMD water, with any CCSD(T) in a local approximation (DLPNO) and near its basis limit, on B3LYP-D4's structures and vibrations of the lowest forms that a learned potential proposed, at 25 °C. Each species' form was chosen by ωB97M-V, allowing for outer waters, and so needn't be its lowest without them, or in another method. Against 184 pKa values of complexes and oxoacids that were measured, or follow from measured constants, ωB97M-V's values with no outer waters were 3.7 powers of ten off on average (61% of their mean size), with a mean error of −1.6. The other methods' average misses were: PBE0-D3(BJ) 3.7, r²SCAN-D4 3.6, LC-ωPBE-D3(BJ) 3.8, CCSD(T) 4.3 (on 98). Between like-charged cases that differ only in the ion or the ligand, the 1583 changes were off by 91% of their measured mean size, and 87% of the 1256 of a power of ten or more had the right sign. Within one oxidation state, the 564 changes were off by 118% of their measured mean size, and 85% of the 363 of a power of ten or more had the right sign. The check of ωB97M-V, whose marks were 2 powers of ten, 50% and 85%, was missed. "], "members": [{"member": "1-hydroxyethane-1,1-diphosphonate", "note": "[Ce(C₂H₅O₇P₂)(H₂O)₆] ⇌ [Ce(C₂H₄O₇P₂)(H₂O)₄]⁻ + 2 H₂O + H⁺.", "ωB97M-V": 8.8, "PBE0-D3(BJ)": 11.3, "r²SCAN-D4": 10.7, "LC-ωPBE-D3(BJ)": 10.5}, {"member": "citrate", "note": "[Ce(C₆H₅O₇)(H₂O)₆] ⇌ [Ce(C₆H₅O₇)(OH)(H₂O)₄]⁻ + H₂O + H⁺.", "ωB97M-V": 10.7, "PBE0-D3(BJ)": 12.0, "r²SCAN-D4": 11.1, "LC-ωPBE-D3(BJ)": 12.3}, {"member": "ethylenediaminetetraacetate", "note": "[Ce(C₁₀H₁₃N₂O₈)(H₂O)₂] ⇌ [Ce(C₁₀H₁₂N₂O₈)(H₂O)₂]⁻ + H⁺.", "ωB97M-V": 0.3, "PBE0-D3(BJ)": 2.7, "r²SCAN-D4": 1.6, "LC-ωPBE-D3(BJ)": 2.9}], "agreement": {"margin": 0.5, "all methods": {"on_each_member's_sign": {"agree": 2, "disagree": 0, "too_close_to_tell": 1}, "on_each_pair's_order": {"agree": 2, "disagree": 0, "too_close_to_tell": 1}}, "PBE0-D3(BJ) against ωB97M-V": {"on_each_member's_sign": {"agree": 2, "disagree": 0, "too_close_to_tell": 1}, "on_each_pair's_order": {"agree": 3, "disagree": 0}, "mean_difference": 2.07, "mean_absolute_difference_as_percent_of_the_mean_size": 31.3, "mean_absolute_difference_in_changes_between_members_as_percent_of_their_mean_size": 11.5}, "r²SCAN-D4 against ωB97M-V": {"on_each_member's_sign": {"agree": 2, "disagree": 0, "too_close_to_tell": 1}, "on_each_pair's_order": {"agree": 2, "disagree": 0, "too_close_to_tell": 1}, "mean_difference": 1.2, "mean_absolute_difference_as_percent_of_the_mean_size": 18.2, "mean_absolute_difference_in_changes_between_members_as_percent_of_their_mean_size": 14.4}, "LC-ωPBE-D3(BJ) against ωB97M-V": {"on_each_member's_sign": {"agree": 2, "disagree": 0, "too_close_to_tell": 1}, "on_each_pair's_order": {"agree": 3, "disagree": 0}, "mean_difference": 1.97, "mean_absolute_difference_as_percent_of_the_mean_size": 29.8, "mean_absolute_difference_in_changes_between_members_as_percent_of_their_mean_size": 9.6}}}]}